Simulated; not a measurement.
{"formula": "Rb3(B12H12)Cl", "space_group": "R-3m", "property": "effective masses", "method": {"name": "r²SCAN without spin–orbit coupling or phonons, as the bare bands' conductivity masses, averaged over each edge's carriers at 300 K", "program": "The DFT code and BoltzTraP2 26.3.1", "known_error": "We have no test on bands as narrow as its holes', whose masses depend strongly on the functional, and whose real carriers often hop as small polarons, while in our tests the electrons' masses of 12 semiconductors were 8% off HSE06's."}, "notes": ["A carrier's mass is the harmonic mean over directions.", "The distance to the next band is the least at one k-point, among the states within 0.1 eV of the edge.", "Coordinates of k are in the reciprocal axes of the conventional cell.", "The remaining notes are on the crystal's structure and ground state.", "The gap in r²SCAN is typically 20 to 30% too narrow, by our tests."], "values": {"electron_mass_mₑ": 0.46, "electron_masses_by_direction_mₑ": {"in the ab plane": 0.44, "along c": 0.5}, "electron_density_of_states_mass_mₑ": 0.45, "effective_density_of_conduction_states_at_300_K_per_cm3": 7.6e+18, "conduction_bottom_at": "Γ", "distance_to_the_next_conduction_band_eV": 0.64, "hole_mass_mₑ": 4.7, "hole_masses_by_direction_mₑ": {"in the ab plane": 4.2, "along c": 6.3}, "hole_density_of_states_mass_mₑ": 10, "effective_density_of_valence_states_at_300_K_per_cm3": 8e+20, "valence_top_at": "zone-boundary point k = (0.5, 0, 0.5)", "distance_to_the_next_valence_band_eV": 0.0}, "structure": {"cell": {"a": 10.07, "c": 11.329}, "sites": [["Rb", "9d", 0.5, 0, 0.5], ["B", "18h", 0.0586, 0.9414, 0.3817], ["B", "18h", 0.095, 0.905, 0.5282], ["H", "18h", 0.1, 0.9, 0.2979], ["H", "18h", 0.1623, 0.8377, 0.5498], ["Cl", "3a", 0, 0, 0]], "relaxed_in": "r²SCAN", "starting_structure": "a calculated one from the Materials Project"}, "ground_state": {"method": "r²SCAN", "program": "dft", "energy_above_hull_meV_per_atom": 0, "magnetic_order": "none"}, "run_times": {"this_property": ["r²SCAN single point with band energies, 5 runs (28 atoms, 32 k-points): from 7 s (bands at 28 k-points) to 23 s (bands at 320 k-points) on 16 vCPUs (AMD EPYC), summing to 73 s.", "BoltzTraP2, band interpolation and Boltzmann transport (28 atoms, 7 bands, 322 irreducible k-points): 3 s on 4 vCPUs (AMD EPYC).", "Together these used 20 vCPU-minutes."]}}